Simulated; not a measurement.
{"formula": "VRuRhZn", "space_group": "F-43m", "property": "relaxed structure and formation energy", "method": {"name": "r²SCAN", "program": "dft", "known_error": "On alloys and other crystals with few anions or none in our tests, it missed measured formation enthalpies by 0.05 eV per atom and volumes by 1.5% on average. Its competing phases and elements may have used any of our builds. Put on one zero, their energies agreed within 0.13 meV per atom in nine of ten, but about one magnetic run in fifty ended in another state."}, "notes": ["A learned potential took the relaxation's first steps, and DFT finished it. No distortion of lower symmetry was looked for, except any that an order of spins or orbitals brings, so the crystal may be unstable against one.", "The hull is built from a list of measured and predicted phases of these elements, in the same method. Most of those were relaxed by a learned potential and then loosely by DFT, which in a few left the potential's cell as it was.", "In our tests the cohesive energies of 22 transition metals missed by 0.4 eV per atom on average, and a compound carries its elements' errors in proportion.", "The states at the Fermi level are averaged over about 0.1 eV.", "The formation energy is relative to bcc V, hcp Ru, fcc Rh and hcp Zn."], "structure": {"cell": {"a": 5.961}, "sites": [["V", "4a", 0, 0, 0], ["Ru", "4c", 0.25, 0.25, 0.25], ["Rh", "4d", 0.75, 0.75, 0.75], ["Zn", "4b", 0.5, 0.5, 0.5]], "relaxed_in": "r²SCAN", "before_relaxation": {"source": "a calculated one from the Alexandria database", "space_group": "F-43m", "cell": {"a": 6.018}, "sites": [["V", "4a", 0, 0, 0], ["Ru", "4c", 0.25, 0.25, 0.25], ["Rh", "4d", 0.75, 0.75, 0.75], ["Zn", "4b", 0.5, 0.5, 0.5]]}}, "values": {"formation_energy_eV_per_atom": -0.45, "energy_above_hull_meV_per_atom": 19, "cohesive_energy_eV_per_atom": 4.92, "band_gap_eV": 0.0, "states_at_fermi_level_per_eV_per_atom": 0.12, "unenhanced_sommerfeld_coefficient_mJ_per_K2_per_mol_of_atoms": 0.29, "density_g_per_cm3": 10.05, "volume_Å3_per_atom": 13.24, "magnetic_order": "none", "dimensions_of_bonding": 3, "is_polar": false, "nearest_neighbours_Å": {"Ru–Zn": 2.58, "V–Rh": 2.58}, "neighbours": {"V": "4 Rh at 2.58 Å, 4 Ru at 2.58 Å and 6 Zn at 2.98 Å", "Ru": "4 Zn at 2.58 Å, 4 V at 2.58 Å and 6 Rh at 2.98 Å", "Rh": "4 V at 2.58 Å, 4 Zn at 2.58 Å and 6 Ru at 2.98 Å", "Zn": "4 Ru at 2.58 Å, 4 Rh at 2.58 Å and 6 V at 2.98 Å"}, "lowest_mixture_of_other_formulas": [{"formula": "VRh3Zn2", "space_group": "Cmmm", "share_of_atoms": 0.5, "formation_energy_eV_per_atom": -0.531, "structure_is_by_analogy": true}, {"formula": "V2Ru3Zn", "space_group": "P4/mmm", "share_of_atoms": 0.5, "formation_energy_eV_per_atom": -0.37, "structure_is_from": "OQMD"}], "energy_above_that_mixture_meV_per_atom": 1}, "notes_on_the_results": {"notes": ["The crystal lies 19 meV per atom above another structure of this formula, one from our own calculations in space group P4/nmm. That structure has a formation energy of −0.469 eV per atom and 13.3 Å³ per atom, and is listed with 8 atoms in its primitive cell. On its own mesh of k-points, that structure's gap is zero in r²SCAN.", "No lower state came from starting with parallel spins.", "It has no gap, as the valence and conduction bands overlap, by at least 0.48 eV."]}, "run_times": {"relaxation_and_ground_state": ["The learned potential PET-OMat, first guess at the structure, which DFT may not use (4 atoms): 11 s on 4 vCPUs (AMD EPYC).", "r²SCAN single point, 4 runs (4 atoms): from 5 s (9×9×9 k-mesh, light settings) to 8 s (9×9×9 k-mesh, spin-polarised, light settings) on 4 vCPUs (AMD EPYC), summing to 26 s.", "r²SCAN relaxation, 2 runs (4 atoms): 10 s (9×9×9 k-mesh, 5 steps) and 13 s (16×16×16 k-mesh, 2 steps) on 4 vCPUs (AMD EPYC).", "r²SCAN single point with band energies, 3 runs (4 atoms, 1,024 k-points): from 6 s (bands at 8 k-points) to 19 s (bands at 414 k-points) on 4 vCPUs (AMD EPYC), summing to 33 s.", "Together these used 6.2 vCPU-minutes."]}}